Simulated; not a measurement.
{"formula": "Rb2CrMoN4", "space_group": "R3", "property": "refractive index and optical absorption", "method": {"name": "r²SCAN by independent particles, moved to HSE06's gap, without excitons, local fields, phonons or spin–orbit coupling", "program": "dft", "known_error": "We have no test on magnets, and in our tests on 54 other crystals with direct gaps over 1.2 eV, it missed the refractive index measured below the gap by 3% on average."}, "notes": ["HSE06 can open a false gap in a magnetic chalcogenide, pnictide or intermetallic compound of V, Cr, Fe, Co or Ni that is really a metal, or make a real gap far too wide: in one of our tests three times the measured one.", "The onsets share the error of HSE06's gap. In our tests on 44 magnetic insulators of 3d metals, HSE06 missed the measured gap, mostly an edge of absorption, by 0.7 eV on average, and was usually too wide.", "The remaining notes are on the crystal's structure and ground state.", "One of its competing phases is an azide, and r²SCAN makes azides too stable beside N₂. So an azide can seem stable though the real one would release energy by giving off N₂.", "r²SCAN can choose the wrong magnetic order, or give one to a crystal that really has none."], "caution": "Some of these results are doubtful; see the notes after them.", "structure": {"cell": {"a": 5.817, "c": 14.485}, "sites": [["Rb", "3a", 0, 0, 0], ["Rb", "3a", 0, 0, 0.2559], ["Cr", "3a", 0, 0, 0.5021], ["Mo", "3a", 0, 0, 0.7541], ["N", "3a", 0, 0, 0.6262], ["N", "9b", 0.0056, 0.5754, 0.1286]], "relaxed_in": "r²SCAN", "starting_structure": "a calculated one from the Open Quantum Materials Database"}, "values": {"refractive_index_at_long_wavelengths": 3.21, "electronic_permittivity": 10.3, "refractive_index_at_589_nm": 4.79, "refractive_index_at_589_nm_by_polarisation": {"across c": 4.81, "along c": 4.77}, "birefringence_at_long_wavelengths": 0.069, "birefringence_at_589_nm": 0.043, "abbe_number": null, "onset_of_direct_absorption_at_1_per_μm_eV": 1.54, "onset_above_band_gap_eV": 0.42, "onset_of_direct_absorption_at_10_per_μm_eV": 1.67, "direct_absorption_at_589_nm_per_μm": 63, "efficiency_of_an_ideal_solar_cell_0.5_μm_thick_by_direct_absorption_percent": 20.5}, "ground_state": {"method": "r²SCAN", "program": "dft", "energy_above_hull_meV_per_atom": 26, "magnetic_order": "antiferromagnetic"}, "notes_on_the_results": {"notes": ["Every transition is moved up by 0.93 eV, which makes the least direct gap 1.54 eV, as in HSE06. The band gap in HSE06 is 1.12 eV, and without phonons nothing is absorbed between the two.", "The transition across r²SCAN's least direct gap is weak: its Kane energy 2|p|²/m is 0.12 eV, as a mean over polarisations (0.14 across c and 0.09 along c). The first transition at that point whose mean Kane energy is 1 eV or more lies 1.69 eV higher.", "Up to 9 eV, the mean ε₂, smoothed by 0.1 eV, has peaks of 22 at 2.1 eV, 9.1 at 3.4 eV and 5.3 at 7.5 eV.", "Light of 589 nm lies above the direct gap, so the index there is the real part of a complex one, which we haven't tested and which can change fast with the wavelength. The mean index doesn't rise from 656 nm to 486, where it is 4.69 and 1.83, so it has no Abbe number.", "Sunlight (AM1.5G) offers 43.9 mA/cm² above the band gap of 1.12 eV, of which a film 500 nm thick on a mirror, with no reflection at its front, absorbs 27.5 by direct transitions. With only the radiative loss of a perfect absorber with that gap, a film's efficiency would be 20.5%. With so indirect a gap a real film also absorbs with a phonon's help, as silicon does, and could be far more efficient. That is as uncertain as the absorption near the edge.", "The shift exceeds the gap that it corrects, so the strength of the absorption near the edge is uncertain. Where that absorption is strong, the index is uncertain too, even at long wavelengths. In a magnet one shift for all transitions is crude, and those within an ion's own shell, which colour many such crystals, are missing.", "The remaining notes are on the crystal's structure and ground state.", "The crystal's relaxation began in space group I-4 with 8 atoms in the primitive cell, and didn't keep that symmetry.", "Calculated moments can open a gap as narrow as this crystal's in one that is really a metal, as r²SCAN's do in TaSe₂, though a real gap may also be wider."]}, "run_times": {"this_property": ["HSE06 single point with band energies (16 atoms, 24 k-points, bands at 9 k-points, spin-polarised): 2.5 min on 16 vCPUs (Intel Xeon).", "r²SCAN single point with independent-particle optics (16 atoms, 168 k-points, 84-point k-mesh for the optics, 143 bands, k·p interpolation between the k-points, spin-polarised): 2.8 min on 16 vCPUs (Intel Xeon).", "r²SCAN single point with independent-particle optics (16 atoms, 168 k-points, 1 k-point for the optics, 42 empty bands, spin-polarised): 2.5 min on 16 vCPUs (Intel Xeon).", "Together these used 2.1 vCPU-hours."]}}